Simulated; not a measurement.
{"formula": "Li2TlMnBr6", "space_group": "R-3", "property": "relaxed structure and formation energy", "method": {"name": "r²SCAN+U+rVV10 (U = 1.7 eV on Mn)", "program": "our DFT code", "known_error": "On oxides and halides with a U in our tests, it missed measured formation enthalpies by 0.03 eV per atom and volumes by 2% on average. Its competing phases and elements may have used any of our builds. Put on one zero, their energies agreed within 0.13 meV per atom in nine of ten, but about one magnetic run in fifty ended in another state."}, "notes": ["A learned potential took the relaxation's first steps, and DFT finished it. No distortion of lower symmetry was looked for, except any that an order of spins or orbitals brings, so the crystal may be unstable against one.", "The values with spin–orbit coupling rest on a further run, with no atom moved and the spins started along c. All the others leave it out. In our tests on six compounds, our DFT code and VASP differed by 0.01 eV per atom on average in the coupling's effect on the formation energy.", "The hull is built from a list of measured and predicted phases of these elements, in the same method. Most of those were relaxed by a learned potential and then loosely by DFT, which in a few left the potential's cell as it was.", "The energies of the metals with a U, and of O₂, F₂ and Cl₂, each have a shift that is fitted to measured formation enthalpies.", "A label such as Li1 counts that element's sites, in the structure's order.", "The formation energy is relative to bcc Li, hcp Tl, Mn's fitted energy and solid Br₂.", "Our list of phases has no other structure of this formula, so none was compared.", "Its gap is called direct or indirect in the zone of the magnetic cell, which is twice as large as the crystal's primitive cell and folds its bands.", "In our tests on five chlorides and bromides, the gap in r²SCAN with a U was up to 1.5 eV too narrow.", "r²SCAN+U+rVV10 can choose the wrong magnetic order, or give one to a crystal that really has none."], "caution": "Some of these results are doubtful; see the notes after them.", "values": {"formation_energy_eV_per_atom": -1.242, "energy_above_hull_meV_per_atom": 46, "band_gap_eV": 0.89, "gap_is_direct": false, "least_direct_gap_eV": 1.05, "density_g_per_cm3": 4.47, "volume_Å3_per_atom": 27.95, "magnetic_order": "antiferromagnetic", "kind_of_order_is_decided_in_this_method": true, "net_moment_μB_per_formula_unit": 0.0, "formation_energy_with_spin_orbit_eV_per_atom": -1.227, "band_gap_with_spin_orbit_eV": 0.89, "dimensions_of_bonding": 3, "is_polar": false, "nearest_neighbours_Å": {"Li–Br": 2.55, "Mn–Br": 2.61, "Tl–Br": 2.79}, "neighbours": {"Li1": "6 Br (3 at 2.55 and 3 at 2.99 Å) [LiBr₆ octahedron, uneven bonds, angles 82 to 103°]", "Li2": "6 Br (3 at 2.64 and 3 at 2.81 Å) [LiBr₆ octahedron, angles 87 to 95°]", "Tl1": "6 Br at 2.79 Å [TlBr₆ octahedron]", "Tl2": "6 Br at 3.29 Å", "Mn": "6 Br (3 at 2.61 and 3 at 2.76 Å) [MnBr₆ octahedron, angles 88 to 94°]", "Br1": "1 Mn at 2.76 Å, 1 Tl at 2.79 Å and 2 Li at 2.81 and 2.99 Å", "Br2": "2 Li at 2.55 and 2.64 Å, 1 Mn at 2.61 Å and 1 Tl at 3.29 Å"}, "shortest_distances_of_other_pairs_Å": {"Li–Tl": 3.58, "Li–Mn": 3.9, "Li–Li": 3.91}, "lowest_mixture_of_other_formulas": [{"formula": "Li2MnBr4", "space_group": "Cmmm", "share_of_atoms": 0.35, "formation_energy_eV_per_atom": -1.532, "structure_is_from": "the Materials Project"}, {"formula": "TlMnBr3", "space_group": "Pnma", "share_of_atoms": 0.25, "formation_energy_eV_per_atom": -1.159, "structure_is_by_analogy": true}, {"formula": "LiBr", "space_group": "Fm-3m", "share_of_atoms": 0.2, "formation_energy_eV_per_atom": -1.736, "structure_is_from": "the Materials Project"}, {"formula": "TlBr3", "space_group": "C2/m", "share_of_atoms": 0.2, "formation_energy_eV_per_atom": -0.577, "structure_is_by_analogy": true}], "energy_above_that_mixture_meV_per_atom": 46}, "structure": {"cell": {"a": 6.75, "c": 42.492}, "sites": [["Li", "6c", 0, 0, 0.0842], ["Li", "6c", 0, 0, 0.4105], ["Tl", "3a", 0, 0, 0], ["Tl", "3b", 0, 0, 0.5], ["Mn", "6c", 0, 0, 0.256], ["Br", "18f", 0.0011, 0.3286, 0.7051], ["Br", "18f", 0.0038, 0.3435, 0.8899]], "relaxed_in": "r²SCAN+U+rVV10 (U = 1.7 eV on Mn)", "before_relaxation": {"source": "a calculated one from the Alexandria database", "space_group": "P-1", "cell": {"a": 6.634, "b": 6.681, "c": 8.524, "alpha": 88.96, "beta": 67.27, "gamma": 63.93}, "sites": [["Li", "2i", 0.3725, 0.8235, 0.4836], ["Tl", "1a", 0, 0, 0], ["Mn", "1g", 0, 0.5, 0.5], ["Br", "2i", 0.1376, 0.7445, 0.3141], ["Br", "2i", 0.1832, 0.5561, 0.6898], ["Br", "2i", 0.4516, 0.1193, 0.3009]]}}, "notes_on_the_results": {"notes": ["The crystal's relaxation began in space group P-1 with 10 atoms in the primitive cell, and ended within 0.03 Å of the higher symmetry of space group R-3.", "Through its 6 Br, each Li shares a face with 1 Tl, edges with 3 Li and 3 Mn, and corners with 3 Tl. Through its 6 Br, each Tl shares faces with 2 Li, and corners with 6 Li and 6 Mn. Through its 6 Br, Mn shares edges with 6 Li, and corners with 6 Tl.", "Against the structure on which the magnetic orders were first compared, the lowest one's relaxation strains the crystal by up to 3.4% and shifts atoms by up to 0.41 Å.", "Occupations of the d shells' natural orbitals, out of 1 for each spin, with U = 1.7 eV on Mn: Mn, majority 1.00 × 3, 0.99 × 2 and minority 0.10 × 2, 0.03 × 3."]}, "run_times": {"relaxation_and_ground_state": ["The learned potential PET-OMat, first guess at the structure, which DFT may not use (10 atoms): 9 s on 4 vCPUs (AMD EPYC).", "Our DFT code, r²SCAN+U+rVV10 single point, 14 runs (spin-polarised): from 7 s (10 atoms, 48 k-points) to 87 s (40 atoms, 36 k-points, light settings) on 16 vCPUs, summing to 5.3 min.", "Our DFT code, r²SCAN+U+rVV10 search for the lowest filling of the orbitals (10 atoms, 12 k-points, spin-polarised, light settings): 50 s on 4 vCPUs (Intel Xeon).", "Our DFT code, r²SCAN+U+rVV10 relaxation, 11 runs (spin-polarised): from 47 s (40 atoms, 48 k-points, 2 steps) to 4.5 min (40 atoms, 48 k-points, 10 steps) on 16 vCPUs, summing to 19 min.", "Our DFT code, r²SCAN+U+rVV10 single point with band energies, 4 runs (40 atoms, spin-polarised): from 1.8 min (16 k-points, bands at 15 k-points) to 5.1 min (48 k-points, bands at 83 k-points) on 16 vCPUs (Intel Xeon), summing to 12 min.", "Our DFT code, r²SCAN+U+rVV10+SOC single point with band energies (40 atoms, 16 k-points, bands at 15 k-points): 3.1 min on 16 vCPUs (Intel Xeon).", "Together these used 11 vCPU-hours."]}}